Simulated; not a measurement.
{"formula": "Ba2PtP2", "space_group": "C2/m", "property": "band gap", "method": {"name": "HSE06, without phonons or spin–orbit coupling, but for the values that name the coupling", "program": "dft", "known_error": "In our tests HSE06 closed several narrow gaps, of up to 0.3 eV, and an optical one of 0.75 eV. A zero can also be false where the real crystal has a lower symmetry."}, "structure": {"cell": {"a": 11.889, "b": 4.148, "c": 11.209, "beta": 107.36}, "sites": [["Ba", "4i", 0.0868, 0, 0.403], ["Ba", "4i", 0.2971, 0, 0.859], ["Pt", "4i", 0.4327, 0, 0.1726], ["P", "4i", 0.0319, 0, 0.9131], ["P", "4i", 0.3535, 0, 0.3471]], "relaxed_in": "r²SCAN+rVV10", "starting_structure": "a guess, made by putting other elements into a known structure and scaling its cell"}, "values": {"band_gap_eV": 0.0, "band_gap_with_spin_orbit_eV": 0.0}, "ground_state": {"method": "r²SCAN+rVV10", "program": "dft", "energy_above_hull_meV_per_atom": 77, "band_gap_eV": 0.0, "band_gap_with_spin_orbit_eV": 0.0, "magnetic_order": "none"}, "notes_on_the_results": {"notes": ["When HSE06 is made self-consistent with spin–orbit coupling, there is still no gap."]}, "run_times": {"this_property": ["HSE06 single point with band energies (10 atoms, 100 k-points, bands at 9 k-points): 7.9 min on 16 vCPUs (AMD EPYC).", "r²SCAN+SOC single point with band energies (10 atoms, 135 k-points, with a search for the band edges over many further k-points): 23 s on 16 vCPUs (AMD EPYC).", "HSE06+SOC single point with band energies (10 atoms, 100 k-points, bands at 4 k-points): 49 min on 32 vCPUs (AMD EPYC).", "r²SCAN single point (10 atoms, 36 k-points): 8 s on 4 vCPUs (AMD EPYC).", "r²SCAN single point (10 atoms, 400 k-points): 12 s on 16 vCPUs (AMD EPYC).", "r²SCAN single point with band energies (10 atoms, 180 k-points, bands at 253 k-points): 15 s on 16 vCPUs (AMD EPYC).", "Together these used 28 vCPU-hours."]}}